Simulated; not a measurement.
{"material": "amorphous SiO₂/largely crystalline HfO₂ with an oxide layer of 75% La and 25% Ac", "family": "dipole layers between amorphous silica and largely crystalline hafnia", "design": {"dopant": "Ac", "codopant": "La", "share": 75}, "added_cations_1e14_per_cm2": {"Ac": 1.81, "La": 5.44}, "method": "Learned potentials made this structure. NEP89 quenched the two films, and PET-MAD relaxed them, and then, with every mass set to 25 u, melted the middle of the stack at 5000 K, held it at 3200 K for 4.5 ps, cooled it to 1400 K in 9 ps and then to 100 K, and relaxed it. r²SCAN at 500 eV (PAW, Γ point, dipole correction) then relaxed it for up to 12 steps, towards 0.12 eV/Å. Atoms tagged 0 stayed where the potentials put them, and those tagged 2 moved as one body. The undoped stacks' and crystalline oxides' values were calculated beforehand in the DFT code, with the same PAW files. A threshold shift is the vacuum step of a blank, which is the same stack with a layer of HfO₂, less this stack's.", "check_against_measurements": "This method missed its check: for six elements, differences between mean shifts were 0.32 V off, where 0.25 was allowed and predicting no change gives 0.44. That supports a large change's direction, and not its size. The other quantities are unchecked. No measured shift was compared for Ac.", "limits": "There is no silicon channel, gate metal or fixed charge, and the layer was put at the interface by hand. The potentials have no explicit long-range electrostatics. PET-MAD's energies favour large dipoles more than r²SCAN's do, so it probably exaggerates differences between layers. The slab's free faces can set its gap. The melt's height is fixed by an assumed volume for each oxide, which the added thickness mostly repeats.", "note": "This is one small glass. Its step scatters from glass to glass by 0.6 to 1.2 V, depending on the layer, so only the mean of many is a prediction. A state's shares are as the DFT code divides it among the atoms, and another division would give other shares.", "zero_of_the_shifts": "The blank only adds HfO₂ to HfO₂, which should shift nothing, yet its vacuum step lies 0.26 ± 0.05 V from that of the stack with no layer, for an unknown cause. So the zero of these shifts is unsure by about that much, and those from the blank were mostly more negative than the measured ones.", "threshold_shift_of_all_cells_V": {"mean": -0.598, "standard_error": 0.068, "cells": 128, "mean_from_the_stack_with_no_layer": -0.333}, "r2SCAN": {"vacuum_step_hafnia_less_silica_eV": -1.181, "slab_gap_eV": 3.875, "highest_filled_state_shares": {"O": 0.9, "Si": 0.0, "Hf": 0.0, "La": 0.09, "Ac": 0.01}, "lowest_empty_state_shares": {"O": 0.52, "Si": 0.01, "Hf": 0.28, "La": 0.17, "Ac": 0.03}, "threshold_shift_V": 0.127, "largest_force_left_eV_per_angstrom": 0.102, "dopants": {"Ac": {"effective_coordination_number": 5.62, "oxygen_bond_angstrom": 2.525, "share_of_its_oxygens_on_Si": 0.0, "share_of_its_oxygens_on_Hf": 0.64}, "La": {"effective_coordination_number": 5.05, "oxygen_bond_angstrom": 2.427, "share_of_its_oxygens_on_Si": 0.37, "share_of_its_oxygens_on_Hf": 0.37}}, "Si_O_Si_bridges": 45, "oxygens_on_one_Si": 6, "O_O_bonds": 0}, "structure_from_the_learned_potentials": {"cell_angstrom": [10.5, 10.5, 30.0], "elements": "O Si O O O Si Si Si Si O O Si O O Si O O Si O O O Si O O O O O Si Si Si O O O O O Si O Si O Si O O O Si Si O O O Si Si O O Si O Si O O O O O O Si O O Si O O O O O O Si Hf O O Hf O Hf O Hf O O Hf O Hf O O O O O Hf Hf Hf O O Hf O O O Hf O Hf O Hf O O O O Hf Hf Hf Hf O Hf O O O Hf O O O O O Hf O Hf O O O O Hf O O O O Hf O O O O O Hf O O O O O La O O La O O O Ac O La La Ac La O O O La", "tags": "00010110100001111010110111100011010001011100000110011110100001100101011122221121112222111111222122112222111122111222211221212211111221112122221111111111111111111111", "positions_angstrom": [[9.705, 2.914, 5.43], [5.353, 4.503, 6.84], [2.316, 9.972, 5.954], [6.1, 3.801, 10.792], [0.91, 6.389, 7.77], [0.052, 6.952, 11.022], [7.272, 0.56, 12.77], [0.956, 6.766, 6.171], [3.897, 7.308, 12.796], [6.154, 0.969, 8.036], [7.594, 1.298, 5.868], [10.492, 2.656, 8.58], [0.578, 3.699, 7.484], [8.842, 0.193, 12.476], [5.272, 2.508, 11.276], [1.333, 7.313, 10.077], [2.24, 10.127, 10.495], [9.18, 1.547, 6.206], [5.302, 9.9, 10.075], [6.654, 5.392, 6.461], [4.312, 3.042, 12.47], [5.956, 8.931, 11.157], [1.204, 1.643, 8.958], [2.534, 8.198, 12.477], [10.123, 8.22, 11.972], [6.524, 1.577, 11.768], [1.436, 3.113, 11.821], [7.882, 5.614, 7.467], [3.874, 9.891, 6.491], [2.011, 6.292, 8.956], [4.992, 4.405, 14.637], [6.488, 6.227, 10.123], [5.508, 2.968, 6.324], [2.475, 3.802, 14.378], [10.183, 0.298, 5.857], [0.75, 9.684, 6.42], [4.953, 0.424, 5.788], [7.765, 7.155, 9.734], [9.308, 1.839, 7.805], [3.799, 4.222, 13.519], [7.384, 8.528, 10.477], [3.599, 5.696, 12.767], [0.666, 5.363, 5.348], [6.073, 1.426, 6.47], [3.725, 6.947, 6.653], [9.153, 5.271, 6.622], [5.13, 4.514, 8.462], [2.03, 4.862, 9.734], [0.932, 4.213, 10.815], [10.303, 4.247, 6.163], [4.221, 5.457, 6.196], [10.203, 3.542, 9.911], [1.066, 0.066, 9.41], [10.204, 10.34, 10.306], [6.314, 4.733, 9.542], [3.804, 10.355, 8.055], [3.509, 0.05, 12.993], [2.442, 7.147, 5.717], [4.506, 8.368, 6.416], [0.769, 9.697, 8.053], [0.193, 8.203, 5.954], [10.061, 9.839, 11.829], [4.539, 7.73, 14.216], [7.91, 7.113, 8.117], [4.909, 0.551, 9.005], [4.928, 7.779, 11.608], [7.689, 4.542, 8.688], [4.531, 1.806, 9.997], [3.37, 6.848, 8.25], [6.426, 9.658, 12.56], [9.196, 6.643, 10.216], [2.408, 9.814, 12.119], [0.894, 6.513, 24.214], [0.886, 2.511, 22.646], [0.894, 5.036, 22.83], [4.392, 1.259, 24.226], [9.381, 1.231, 20.197], [0.876, 2.29, 20.477], [2.644, 5.363, 24.646], [9.654, 5.013, 19.43], [4.206, 8.887, 19.017], [1.026, 0.877, 18.903], [6.142, 3.923, 23.12], [6.144, 0.111, 24.652], [0.89, 1.256, 24.225], [7.89, 10.29, 22.831], [7.982, 9.106, 18.988], [2.675, 6.389, 20.658], [2.614, 8.876, 21.037], [8.361, 6.531, 18.59], [6.023, 4.862, 19.03], [4.369, 2.265, 20.494], [7.893, 6.512, 24.216], [4.389, 7.76, 22.638], [0.892, 10.291, 22.824], [8.39, 8.002, 17.113], [2.641, 2.553, 24.6], [7.887, 2.513, 22.64], [9.658, 3.659, 21.02], [2.638, 10.173, 19.469], [6.145, 7.802, 24.594], [7.892, 1.261, 24.224], [4.393, 10.288, 22.837], [2.642, 3.921, 23.124], [0.814, 6.126, 18.857], [3.507, 10.005, 16.444], [2.587, 3.631, 20.871], [1.063, 8.839, 18.941], [6.142, 9.174, 23.122], [9.641, 9.177, 23.11], [9.89, 10.072, 19.135], [2.597, 4.929, 19.17], [4.383, 3.639, 19.014], [4.393, 6.507, 24.221], [2.636, 7.805, 24.591], [9.635, 2.557, 24.602], [7.888, 7.762, 22.631], [0.948, 7.478, 20.517], [6.083, 3.689, 20.978], [9.643, 5.368, 24.644], [4.392, 5.036, 22.831], [9.742, 7.24, 15.926], [9.643, 7.808, 24.581], [4.478, 7.539, 20.466], [4.389, 2.509, 22.641], [2.641, 9.174, 23.116], [2.196, 7.077, 15.766], [9.595, 9.689, 17.16], [9.746, 8.949, 20.894], [4.341, 6.18, 18.763], [7.873, 7.696, 20.495], [9.644, 0.113, 24.642], [6.142, 5.361, 24.644], [6.147, 8.814, 21.006], [6.243, 1.29, 20.102], [7.796, 2.461, 20.572], [2.638, 0.111, 24.645], [7.922, 3.8, 19.03], [7.892, 5.04, 22.828], [0.894, 7.762, 22.627], [6.139, 2.554, 24.595], [9.64, 3.925, 23.125], [9.631, 6.4, 20.849], [3.911, 1.113, 18.781], [0.384, 5.515, 11.709], [5.467, 1.713, 16.366], [6.61, 8.563, 16.45], [0.665, 5.377, 15.931], [6.291, 6.39, 20.366], [7.076, 1.048, 14.271], [3.151, 2.225, 16.664], [2.658, 4.614, 17.149], [0.886, 10.281, 12.727], [6.214, 4.912, 17.056], [5.878, 10.341, 18.124], [2.615, 1.11, 20.918], [4.325, 6.329, 16.239], [5.035, 10.03, 14.742], [1.257, 9.249, 15.839], [6.868, 3.271, 15.528], [1.469, 1.197, 15.528], [9.737, 3.733, 15.074], [0.758, 3.654, 18.995], [0.557, 2.373, 13.805]]}, "structure_after_r2SCAN": {"cell_angstrom": [10.5, 10.5, 30.0], "elements": "O Si O O O Si Si Si Si O O Si O O Si O O Si O O O Si O O O O O Si Si Si O O O O O Si O Si O Si O O O Si Si O O O Si Si O O Si O Si O O O O O O Si O O Si O O O O O O Si Hf O O Hf O Hf O Hf O O Hf O Hf O O O O O Hf Hf Hf O O Hf O O O Hf O Hf O Hf O O O O Hf Hf Hf Hf O Hf O O O Hf O O O O O Hf O Hf O O O O Hf O O O O Hf O O O O O Hf O O O O O La O O La O O O Ac O La La Ac La O O O La", "tags": "00010110100001111010110111100011010001011100000110011110100001100101011122221121112222111111222122112222111122111222211221212211111221112122221111111111111111111111", "positions_angstrom": [[9.705, 2.914, 5.43], [5.353, 4.503, 6.84], [2.316, 9.972, 5.954], [6.1, 3.806, 10.793], [0.91, 6.389, 7.77], [0.064, 6.944, 11.021], [7.345, 0.583, 12.686], [0.956, 6.766, 6.171], [3.953, 7.295, 12.706], [6.154, 0.969, 8.036], [7.594, 1.298, 5.868], [10.492, 2.656, 8.58], [0.578, 3.699, 7.484], [8.934, 0.221, 12.471], [5.295, 2.488, 11.244], [1.328, 7.316, 10.063], [2.286, 10.123, 10.438], [9.18, 1.547, 6.206], [5.32, 9.906, 10.062], [6.654, 5.392, 6.461], [4.326, 3.002, 12.434], [6.012, 8.944, 11.122], [1.204, 1.643, 8.958], [2.591, 8.176, 12.374], [10.139, 8.212, 11.974], [6.581, 1.553, 11.646], [1.421, 3.076, 11.771], [7.882, 5.614, 7.467], [3.874, 9.891, 6.491], [2.011, 6.292, 8.956], [4.956, 4.378, 14.584], [6.514, 6.222, 10.125], [5.508, 2.968, 6.324], [2.434, 3.834, 14.25], [10.183, 0.298, 5.857], [0.75, 9.684, 6.42], [4.953, 0.424, 5.788], [7.787, 7.148, 9.73], [9.308, 1.839, 7.805], [3.798, 4.215, 13.438], [7.427, 8.548, 10.42], [3.658, 5.682, 12.656], [0.666, 5.363, 5.348], [6.073, 1.426, 6.47], [3.725, 6.947, 6.653], [9.153, 5.271, 6.622], [5.13, 4.514, 8.462], [2.034, 4.86, 9.723], [0.936, 4.208, 10.797], [10.303, 4.247, 6.163], [4.221, 5.457, 6.196], [10.193, 3.561, 9.892], [1.088, 0.066, 9.398], [10.242, 10.33, 10.303], [6.316, 4.734, 9.544], [3.804, 10.355, 8.055], [3.644, 0.011, 12.86], [2.442, 7.147, 5.717], [4.506, 8.368, 6.416], [0.769, 9.697, 8.053], [0.193, 8.203, 5.954], [10.132, 9.83, 11.825], [4.586, 7.721, 14.122], [7.91, 7.113, 8.117], [4.909, 0.551, 9.005], [5.007, 7.772, 11.549], [7.689, 4.542, 8.688], [4.522, 1.811, 9.973], [3.37, 6.848, 8.25], [6.53, 9.66, 12.512], [9.207, 6.623, 10.224], [2.489, 9.796, 12.05], [0.841, 6.506, 24.051], [0.832, 2.504, 22.483], [0.841, 5.029, 22.667], [4.339, 1.252, 24.063], [9.296, 1.247, 20.0], [0.816, 2.3, 20.312], [2.59, 5.356, 24.483], [9.606, 5.029, 19.282], [4.131, 8.89, 18.874], [0.969, 0.885, 18.783], [6.088, 3.915, 22.957], [6.091, 0.104, 24.49], [0.837, 1.249, 24.063], [7.837, 10.283, 22.669], [7.953, 9.084, 18.826], [2.625, 6.4, 20.5], [2.546, 8.883, 20.883], [8.347, 6.543, 18.444], [5.976, 4.873, 18.887], [4.312, 2.28, 20.332], [7.839, 6.505, 24.054], [4.335, 7.753, 22.476], [0.839, 10.284, 22.662], [8.377, 8.006, 16.953], [2.588, 2.546, 24.438], [7.834, 2.505, 22.478], [9.606, 3.66, 20.866], [2.584, 10.197, 19.327], [6.091, 7.795, 24.431], [7.838, 1.254, 24.062], [4.34, 10.28, 22.674], [2.589, 3.914, 22.962], [0.77, 6.139, 18.708], [3.558, 10.062, 16.294], [2.538, 3.639, 20.713], [1.016, 8.85, 18.761], [6.088, 9.167, 22.959], [9.588, 9.17, 22.948], [9.84, 10.081, 18.962], [2.549, 4.938, 19.017], [4.333, 3.65, 18.841], [4.339, 6.5, 24.058], [2.582, 7.798, 24.428], [9.581, 2.55, 24.439], [7.834, 7.755, 22.468], [0.902, 7.492, 20.345], [6.029, 3.714, 20.823], [9.59, 5.36, 24.481], [4.338, 5.029, 22.668], [9.737, 7.259, 15.771], [9.589, 7.8, 24.418], [4.43, 7.547, 20.304], [4.335, 2.501, 22.478], [2.587, 9.166, 22.954], [2.181, 7.085, 15.615], [9.534, 9.728, 16.996], [9.704, 8.958, 20.732], [4.301, 6.189, 18.629], [7.834, 7.696, 20.334], [9.59, 0.106, 24.479], [6.089, 5.354, 24.482], [6.102, 8.822, 20.839], [6.176, 1.313, 19.996], [7.742, 2.478, 20.413], [2.584, 0.103, 24.482], [7.879, 3.819, 18.883], [7.838, 5.032, 22.666], [0.841, 7.754, 22.465], [6.086, 2.546, 24.432], [9.587, 3.917, 22.962], [9.589, 6.398, 20.711], [3.854, 1.138, 18.64], [0.407, 5.508, 11.707], [5.592, 1.7, 16.298], [6.595, 8.534, 16.289], [0.667, 5.422, 15.766], [6.256, 6.406, 20.204], [7.148, 1.133, 14.156], [3.267, 2.282, 16.469], [2.625, 4.637, 17.002], [0.978, 10.258, 12.696], [6.232, 4.979, 16.935], [5.85, 10.338, 18.039], [2.567, 1.118, 20.787], [4.328, 6.342, 16.11], [5.134, 10.021, 14.671], [1.275, 9.302, 15.756], [7.006, 3.319, 15.413], [1.47, 1.291, 15.444], [9.529, 3.708, 14.981], [0.711, 3.668, 18.85], [0.481, 2.361, 13.752]]}, "run_times": ["melt and quench of 2 cells with the learned potential PET-MAD, 64 runs (164 atoms): 1,995 to 6,386 s each on 4 vCPUs (AMD EPYC, Intel Xeon).", "r²SCAN relaxation, 128 runs (164 atoms): 280 to 3,078 s each on 16 vCPUs (AMD EPYC, Intel Xeon).", "HSE06 single point, 4 runs (164 atoms): 790 to 1,304 s each on 16 vCPUs (AMD EPYC, Intel Xeon)."]}